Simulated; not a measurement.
{"formula": "Na2NiCl5", "space_group": "P2_1/m", "property": "magnetic ground state among collinear orders", "method": {"name": "r²SCAN+U+rVV10 (U = 2.4 eV on Ni)", "program": "dft", "known_error": "On oxides and halides with a U in our tests, it told rightly whether a magnet has a net moment or is an antiferromagnet in 158 of 184, missed measured ordered moments by 0.3 μB on average, and gave an order to 10 of 11 that really have none. Its competing phases and elements may have used any of our builds. Put on one zero, their energies agreed within 0.13 meV per atom in nine of ten, but about one magnetic run in fifty ended in another state."}, "notes": ["The moments are spins alone, and a site's is that within a sphere whose radius is about 0.4 of its atom's shortest bond.", "A label such as Cl1 counts that element's sites, in the structure's order.", "In our tests on five chlorides and bromides, the gap in r²SCAN with a U was up to 1.5 eV too narrow."], "caution": "Some of these results are doubtful; see the notes after them.", "structure": {"cell": {"a": 5.357, "b": 11.757, "c": 6.601, "beta": 110.31}, "sites": [["Na", "4f", 0.1763, 0.0803, 0.3325], ["Ni", "2e", 0.8294, 0.25, 0.6374], ["Cl", "2e", 0.2776, 0.25, 0.6245], ["Cl", "4f", 0.0901, 0.6188, 0.1082], ["Cl", "4f", 0.3044, 0.6131, 0.6178]], "relaxed_in": "r²SCAN+U+rVV10 (U = 2.4 eV on Ni)", "starting_structure": "a calculated one from the Alexandria database"}, "values": {"magnetic_order": "antiferromagnetic", "kind_of_order_is_decided_in_this_method": true, "net_moment_μB_per_formula_unit": 0.0, "site_moments_μB": {"Ni": [1.14, -1.14], "Cl1": [0.06, -0.06], "Cl2": [0.08, -0.08], "Cl3": [0.04, -0.04]}, "list_of_orders_from_another_structure_or_filling": [{"order": "the ground state's order (spins opposed in all of the Ni–Ni pairs at 5.31 Å, half at 6.68 Å, half at 6.77 Å and none at 7.42 Å)", "energy_meV_per_magnetic_atom": -53}, {"order": "spins opposed in all of the Ni–Ni pairs at 5.31 Å, half at 6.68 Å, half at 6.77 Å and half at 7.42 Å", "energy_meV_per_magnetic_atom": -52}, {"order": "spins opposed in all of the Ni–Ni pairs at 5.31 Å, half at 6.68 Å, half at 6.77 Å and all at 7.42 Å", "energy_meV_per_magnetic_atom": -52}, {"order": "parallel spins", "energy_meV_per_magnetic_atom": 0}]}, "ground_state": {"method": "r²SCAN+U+rVV10", "program": "dft", "energy_above_hull_meV_per_atom": 137}, "notes_on_the_results": {"notes": ["By their coarse meshes of k-points, the list's energies can be several meV off.", "The runs in the list of orders had another structure, spin state or filling of the orbitals than the ground state, so their energies don't measure the coupling of its spins.", "The crystal's relaxation began in space group Cmcm with 16 atoms in the primitive cell, and didn't keep that symmetry.", "Spins are opposed in all of the Ni–Ni pairs at 5.36 Å and in all at 6.60 Å. The spins form (1 0 −1) layers 1.8 to 3.0 Å apart, two up and two down. The pairs that Cl bridges at over 140° are Ni–Cl–Ni at 5.36 Å (177°), all opposed.", "This is the lowest state found from ten collinear starts. The list's distances and energies, per Ni, are from rougher runs with fewer k-points, on the structure to which parallel spins first relaxed. With the two compared states relaxed and with the full k-points, this state lies 33 meV per Ni below parallel spins. In rougher runs, whose k-points may differ, another magnetic order lies only 1.0 meV per Ni above the one that is given, and has a gap in r²SCAN+U+rVV10 that is about 0.3 eV wider. The list leaves out further states, from +0.1 up.", "Parallel spins gain 31 meV per Ni by a distortion that changes the crystal's symmetry, to which an opposed order led, and the comparison allows for that.", "The electrons with a U may settle in several states, and this is the lowest that a search found in this cell."]}}